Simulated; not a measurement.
{"formula": "IrGe", "space_group": "P6_3/mmc", "property": "plasma frequency and Fermi velocity", "method": {"name": "r²SCAN", "program": "The DFT code and BoltzTraP2 26.3.1", "known_error": "In our tests on 28 metals, its plasma frequencies missed the measured ones by 13% in the median and were mostly too high, most of all in the magnets Fe and FeSn, at 1.7 and 2.6 times the measured."}, "notes": ["BoltzTraP2 interpolated the bands from 585 irreducible k-points. The sums over the Fermi surface are at 300 K, without spin–orbit coupling. The plasma frequency is Drude's, unscreened. All electrons are taken to have one mean free path λ, which isn't calculated. Correlations that make electrons heavier are left out."], "values": {"plasma_frequency_eV": 6.88, "rms_fermi_velocity_1e5_m_per_s": 9.37, "resistivity_times_mean_free_path_1e-16_ohm_m2": 9.89, "lowest_plasma_frequency_eV": 5.86, "highest_plasma_frequency_eV": 7.34, "resistivity_times_mean_free_path_along_best_axis_1e-16_ohm_m2": 8.9, "resistivity_times_mean_free_path_along_worst_axis_1e-16_ohm_m2": 12.7}, "structure": {"cell": {"a": 3.687, "c": 5.492}, "sites": [["Ir", "2a", 0, 0, 0], ["Ge", "2c", "1/3", "2/3", 0.25]], "relaxed_in": "r²SCAN", "starting_structure": "a calculated one from the Alexandria database"}, "ground_state": {"method": "r²SCAN", "program": "dft", "energy_above_hull_meV_per_atom": 59, "magnetic_order": "none"}, "notes_on_the_results": {"notes": ["The plasma frequency is 7.34 eV in the ab plane and 5.86 along c, with a root mean square of 6.88. On their own k-mesh, these sums have 0.33 states per eV and atom at the Fermi level.", "The resistivity times λ is 8.90 × 10⁻¹⁶ Ω m² in the ab plane and 12.7 along c, with a harmonic mean of 9.89.", "The remaining notes are on the crystal's structure and ground state.", "The crystal lies 59 meV per atom above another structure of this formula, a measured one (COD 9008933) in space group Pnma."]}, "run_times": {"this_property": ["r²SCAN single point with band energies, 5 runs (4 atoms, 847 k-points): from 10 s (bands at 105 k-points) to 19 s (bands at 585 k-points) on 4 vCPUs (AMD EPYC), summing to 71 s.", "BoltzTraP2, band interpolation and Boltzmann transport, 3 runs (4 atoms, 3 bands): from 9 s (105 irreducible k-points) to 11 s (585 irreducible k-points) on 4 vCPUs (AMD EPYC), summing to 30 s.", "Together these used 6.7 vCPU-minutes."]}}